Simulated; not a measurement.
{"title": "The residual resistivity of Cu (fcc) with Zr on sites of Cu, 12.0 for each 100 of all its sites", "composition, at.%": {"Cu": 88.0, "Zr": 12.0}, "the perfect crystal": "Cu (fcc), Fm-3m (225)", "series": ["The residual resistivity of Cu (fcc) with Zr on sites of Cu", "The residual resistivity of Cu (fcc) with defects, about 12 for each 100 of all the crystal's sites", "The residual resistivity of metals with Zr on sites of the host, about 12 for each 100 of all the crystal's sites"], "method": "The Kubo–Greenwood formula, summed by our own script on the levels and velocities of plane-wave PAW DFT in VASP 6.6.1, in r²SCAN, PBEsol and LDA, all on structures that PBEsol relaxed at 400 eV on 2×2×2 k-points. Each method has one self-consistent run on each cell, on 8 other inequivalent k-points, at 400 eV, with a Gaussian smearing of 0.1 eV and the PBE PAW datasets Cu and Zr_sv. The runs have no spin, and no moments were tried. A periodic cell conducts perfectly by itself, so each one's conductivity, as a mean over directions, was summed with an added scattering rate η of 0.1 to 0.5 eV (a Lorentzian's half width), and fitted to 1/(ρ + aη) + cη. The result is the cells' mean ρ, and the extrapolation is our own. The atoms are at rest, so it leaves out phonons, as well as grain boundaries, surfaces, spin–orbit coupling and localisation beyond the cell.", "structures found by": "Three supercells of different shapes each had 208 Cu sites. In each, 25 random Cu atoms were replaced by Zr. Each cell was shaken and relaxed on the learned potential PET-MAD, and PBEsol then relaxed its atoms and its cell. The disorder is frozen in, and wasn't annealed. We didn't calculate whether the crystal would hold so much, or would hold it in this form, so a real film may instead have other defects, clusters or a second phase.", "our tests": "We compared about 680 of our results with about 3 defects for each 100 sites, in PBEsol, with the dilute limit by another method and program, which they needn't match exactly. In hosts with ample carriers, about 530 defects with no spin gave a median of 0.99 times that limit, with four fifths between 0.78 and 1.22 times, and all between 0.3 and 2.5. Another 70 weak scatterers, whose limit is under 5 µΩ·cm, gave 0.8 to 2.3 times, and 34 that were run with spin 0.2 to 1.9. In semimetals and other hosts with few carriers, 46 gave 0.1 to 3.3 times. That leaves out the cases that we call unresolved and ten whose guests lay in another place, and no larger amount was compared. The functionals share these errors, so their spread is no bound on them.", "lab check": "This method narrowly passed its lab check on crystals. r²SCAN (or PBEsol, for three with moments) was off by a factor of 1.32 on average, where our limit for passing is 1.35, against the measured residual resistivities of 21 crystals with 2 to 26% of vacancies or solutes. It gave 0.6 to 1.3 times the measured value, but 3.5 times for one nitride whose perfect crystal is unstable. It put in the right order all ten pairs that differ only in amount, and whose measured values differ by over 20%. None had interstitials or exchanged atoms, and none was of NiAl, TiN, Ru, Mo, Rh or Ir.", "results": {"r²SCAN": {"the residual resistivity, in µΩ·cm": 115, "the same from each cell alone, µΩ·cm": [108, 120, 117], "the same from η of 0.2 to 0.6 eV, µΩ·cm": 115, "the same for the perfect crystal, which should give zero, µΩ·cm": 0.0, "states at the Fermi level, per eV and atom": 0.42, "the perfect crystal's states there": 0.29}, "PBEsol": {"the residual resistivity, in µΩ·cm": 113, "the same from each cell alone, µΩ·cm": [108, 117, 115], "the same from η of 0.2 to 0.6 eV, µΩ·cm": 113, "the same for the perfect crystal, which should give zero, µΩ·cm": 0.0, "states at the Fermi level, per eV and atom": 0.45, "the perfect crystal's states there": 0.31}, "LDA": {"the residual resistivity, in µΩ·cm": 113, "the same from each cell alone, µΩ·cm": [107, 116, 114], "the same from η of 0.2 to 0.6 eV, µΩ·cm": 112, "the same for the perfect crystal, which should give zero, µΩ·cm": 0.0, "states at the Fermi level, per eV and atom": 0.45, "the perfect crystal's states there": 0.31}}, "the methods' range, as % of their mean": 2, "the resistivity over the number of defects for each 100 of all the sites, µΩ·cm": {"r²SCAN": 9.6, "PBEsol": 9.4, "LDA": 9.4}, "each element's rough share of the states at the Fermi level within the atoms' spheres, in r²SCAN, %": {"Cu": 71, "Zr": 29}, "the relaxed cells, in PBEsol": {"density, g/cm³": 8.77, "the perfect crystal's density, g/cm³": 9.37, "swelling over the perfect crystal with as many sites, % by volume (unsure by 0.5 points or more)": 12.4, "the largest principal strain of any cell against the perfect crystal, at equal volumes, % (unsure by up to 2 points)": 1.9, "rms move of the atoms from their sites, Å": 0.25, "shortest and typical distance from an atom of the first element to the nearest of the second, Å": {"Zr–Zr": [2.65, 2.98], "Zr–Cu": [2.53, 2.6], "Cu–Cu": [2.33, 2.45]}}, "the first cell": {"vectors, Å": [[3.63, -9.314, 9.335], [3.69, -7.385, -11.159], [12.792, 5.565, -0.059]], "atoms, Å": [["Cu", 16.27, -3.69, -9.3], ["Cu", 16.35, -5.68, -7.47], ["Cu", 16.35, -7.47, -5.63], ["Cu", 14.34, -11.02, -3.73], ["Cu", 16.38, -9.01, -3.78], ["Cu", 18.27, -7.35, -3.71], ["Cu", 16.41, -11.07, -2.43], ["Cu", 10.86, -5.64, -9.23], ["Cu", 12.86, -3.88, -9.19], ["Cu", 14.44, -1.83, -9.32], ["Cu", 5.48, -1.99, 3.72], ["Cu", 11.0, -7.49, -7.41], ["Cu", 12.88, -5.66, -7.33], ["Cu", 14.64, -3.77, -7.46], ["Cu", 9.21, -11.13, -5.64], ["Cu", 11.01, -9.3, -5.67], ["Cu", 12.78, -7.5, -5.63], ["Cu", 14.61, -5.65, -5.58], ["Cu", 16.29, -3.8, -5.59], ["Cu", 9.32, -12.92, -3.71], ["Cu", 11.03, -11.06, -3.81], ["Cu", 12.7, -9.22, -3.78], ["Cu", 14.49, -7.43, -3.83], ["Cu", 16.34, -5.66, -3.74], ["Cu", 8.96, -14.8, -1.77], ["Cu", 11.07, -12.94, -1.86], ["Cu", 12.71, -10.96, -1.88], ["Cu", 14.64, -9.14, -2.03], ["Cu", 16.42, -7.36, -1.82], ["Cu", 16.55, -9.01, 0.0], ["Cu", 5.57, -12.82, 0.08], ["Cu", 5.39, -7.29, -9.18], ["Cu", 9.11, -3.56, -9.34], ["Cu", 7.51, -7.55, -7.38], ["Cu", 9.23, -5.69, -7.27], ["Cu", 12.98, -1.86, -7.36], ["Cu", 14.59, 0.08, -7.6], ["Cu", 7.49, -9.32, -5.47], ["Cu", 9.23, -7.52, -5.61], ["Cu", 11.04, -5.71, -5.58], ["Cu", 12.99, -3.75, -5.6], ["Cu", 14.71, -1.84, -5.59], ["Cu", 7.51, -11.22, -3.78], ["Cu", 9.33, -9.26, -3.8], ["Cu", 10.99, -7.45, -3.74], ["Cu", 12.75, -5.61, -3.85], ["Cu", 14.58, -3.73, -3.76], ["Cu", 7.31, -12.73, -1.92], ["Cu", 9.33, -11.07, -1.99], ["Cu", 10.93, -9.24, -1.84], ["Cu", 12.74, -7.6, -1.84], ["Cu", 16.42, -3.77, -1.93], ["Cu", 7.3, -14.82, 0.19], ["Cu", 11.06, -11.03, -0.01], ["Cu", 12.77, -9.18, 0.09], ["Cu", 14.58, -7.49, 0.0], ["Cu", 16.46, -5.44, -0.03], ["Cu", 12.74, -11.14, 1.82], ["Cu", 14.87, -9.22, 1.87], ["Cu", 16.43, -7.24, 1.68], ["Cu", 16.27, -1.82, -7.55], ["Cu", 5.42, -5.42, -7.31], ["Cu", 7.36, -3.57, -7.34], ["Cu", 7.4, -5.48, -5.71], ["Cu", 9.12, -3.62, -5.5], ["Cu", 11.14, -1.82, -5.63], ["Cu", 12.92, -0.06, -5.67], ["Cu", 5.31, -9.32, -3.63], ["Cu", 7.54, -7.35, -3.78], ["Cu", 9.22, -5.63, -3.93], ["Cu", 11.12, -3.75, -3.97], ["Cu", 12.84, -1.89, -3.82], ["Cu", 14.61, -0.03, -3.74], ["Cu", 5.39, -11.16, -1.86], ["Cu", 9.29, -7.31, -1.85], ["Cu", 11.18, -5.71, -1.89], ["Cu", 12.58, -3.67, -1.89], ["Cu", 14.42, -1.99, -1.9], ["Cu", 7.24, -11.0, 0.05], ["Cu", 9.2, -9.3, 0.0], ["Cu", 10.95, -7.41, 0.06], ["Cu", 12.68, -5.6, 0.11], ["Cu", 14.42, -3.7, 0.06], ["Cu", 7.29, -12.88, 1.9], ["Cu", 9.13, -11.05, 1.91], ["Cu", 10.92, -9.3, 1.78], ["Cu", 12.87, -7.34, 1.81], ["Cu", 14.63, -5.51, 1.73], ["Cu", 16.41, -3.7, 1.86], ["Cu", 14.88, -7.35, 3.6], ["Cu", 16.38, -5.43, 3.62], ["Cu", 3.51, -5.54, -5.67], ["Cu", 5.38, -3.57, -5.63], ["Cu", 7.25, -1.78, -5.51], ["Cu", 3.49, -7.48, -3.56], ["Cu", 7.31, -3.65, -3.88], ["Cu", 9.39, -1.82, -3.83], ["Cu", 11.24, 0.04, -3.88], ["Cu", 12.87, 1.83, -3.75], ["Cu", 5.45, -7.42, -1.88], ["Cu", 7.35, -5.74, -1.77], ["Cu", 11.05, -1.78, -1.95], ["Cu", 12.85, -0.07, -1.91], ["Cu", 5.48, -9.25, -0.02], ["Cu", 7.34, -7.42, 0.05], ["Cu", 9.2, -5.62, 0.09], ["Cu", 11.03, -3.81, 0.09], ["Cu", 12.68, -1.88, 0.01], ["Cu", 14.44, -0.06, -0.01], ["Cu", 5.46, -10.97, 1.82], ["Cu", 7.34, -9.25, 1.76], ["Cu", 9.11, -7.44, 1.81], ["Cu", 10.96, -5.55, 1.93], ["Cu", 12.77, -3.69, 1.91], ["Cu", 14.5, -1.86, 1.87], ["Cu", 7.27, -10.98, 3.65], ["Cu", 9.15, -9.28, 3.58], ["Cu", 10.92, -7.42, 3.45], ["Cu", 12.92, -5.53, 3.57], ["Cu", 14.62, -3.62, 3.65], ["Cu", 13.09, -7.28, 5.25], ["Cu", 14.83, -5.61, 5.64], ["Cu", 3.56, -3.62, -3.7], ["Cu", 5.25, -1.72, -3.85], ["Cu", 10.99, -9.03, 5.34], ["Cu", 3.45, -5.54, -1.82], ["Cu", 11.38, 1.87, -1.92], ["Cu", 13.01, 3.74, -1.77], ["Cu", 5.52, -5.64, 0.03], ["Cu", 7.41, -3.78, 0.1], ["Cu", 11.16, 0.12, 0.01], ["Cu", 12.88, 1.87, 0.09], ["Cu", 5.49, -7.45, 1.82], ["Cu", 7.3, -5.58, 1.81], ["Cu", 9.18, -3.8, 1.91], ["Cu", 11.09, -1.87, 2.01], ["Cu", 12.76, -0.06, 1.9], ["Cu", 5.54, -9.23, 3.6], ["Cu", 7.26, -7.45, 3.51], ["Cu", 9.0, -5.61, 3.62], ["Cu", 10.98, -3.71, 3.69], ["Cu", 12.82, -1.84, 3.79], ["Cu", 14.65, -0.08, 3.64], ["Cu", 5.39, -11.26, 5.73], ["Cu", 6.94, -9.48, 5.7], ["Cu", 14.67, -1.67, 5.6], ["Cu", 7.0, 1.55, -1.85], ["Cu", 12.79, -6.18, 7.37], ["Cu", 14.91, -3.66, 7.44], ["Cu", 1.75, -3.77, -1.78], ["Cu", 3.38, -1.92, -1.7], ["Cu", 5.05, -0.17, -1.73], ["Cu", 3.5, -3.81, 0.11], ["Cu", 5.52, -1.81, 0.13], ["Cu", 7.22, 0.02, 0.14], ["Cu", 9.11, 1.64, 0.23], ["Cu", 3.68, -5.56, 1.87], ["Cu", 5.51, -3.8, 1.77], ["Cu", 7.27, -1.93, 1.94], ["Cu", 9.1, 0.03, 2.06], ["Cu", 10.96, 1.72, 1.93], ["Cu", 3.69, -7.35, 3.6], ["Cu", 5.57, -5.61, 3.63], ["Cu", 7.29, -3.73, 3.64], ["Cu", 9.13, -1.93, 3.64], ["Cu", 10.93, -0.12, 3.76], ["Cu", 5.75, -7.31, 5.56], ["Cu", 7.3, -5.42, 5.48], ["Cu", 9.08, -3.69, 5.47], ["Cu", 10.85, -1.92, 5.53], ["Cu", 5.44, -9.27, 7.71], ["Cu", 7.09, -7.48, 7.72], ["Cu", 8.89, -5.59, 7.4], ["Cu", 1.79, -1.92, 0.31], ["Cu", 3.54, -0.15, 0.18], ["Cu", 5.36, 1.68, -0.05], ["Cu", 1.8, -3.94, 1.93], ["Cu", 3.79, -1.97, 1.84], ["Cu", 5.55, -0.13, 1.97], ["Cu", 3.8, -3.84, 3.67], ["Cu", 3.86, -5.67, 5.49], ["Cu", 3.79, -7.2, 7.43], ["Cu", 3.78, -7.44, -10.99], ["Zr", 14.6, -13.12, -1.98], ["Zr", 18.37, -9.26, -1.88], ["Zr", 14.85, -10.94, -0.12], ["Zr", 7.41, -5.61, -9.18], ["Zr", 5.5, -9.34, -7.59], ["Zr", 10.98, -3.75, -7.36], ["Zr", 5.54, -11.19, -5.53], ["Zr", 14.44, -5.56, -1.83], ["Zr", 9.09, -12.82, -0.04], ["Zr", 5.47, -7.51, -5.58], ["Zr", 7.36, -9.25, -1.95], ["Zr", 12.89, -9.27, 3.6], ["Zr", 5.44, -5.56, -3.78], ["Zr", 9.25, -3.89, -1.99], ["Zr", 3.82, -9.14, 5.58], ["Zr", 18.19, -7.33, 3.63], ["Zr", 5.46, -3.66, -1.72], ["Zr", 7.26, -1.57, -2.12], ["Zr", 9.32, 0.34, -2.06], ["Zr", 3.55, -7.44, -0.02], ["Zr", 9.26, -1.78, 0.16], ["Zr", 8.78, -7.65, 5.62], ["Zr", 10.88, -5.75, 5.53], ["Zr", 12.88, -3.76, 5.78], ["Zr", 10.85, 3.71, -0.11]]}, "run_times": ["relaxations with the learned potential PET-MAD, and not DFT, 4 runs (208 atoms): 42 to 90 s each on 4 vCPUs (AMD EPYC).", "PBEsol relaxation, in VASP, 4 runs (208 atoms): 903 to 8,256 s each on 32 vCPUs (AMD EPYC, Intel Xeon).", "r²SCAN single point with optical matrix elements, in VASP, 6 runs (208 atoms): 2,275 to 8,018 s each on 32 vCPUs (AMD EPYC, Intel Xeon).", "PBEsol single point with optical matrix elements, in VASP, 6 runs (208 atoms): 2,152 to 7,094 s each on 32 vCPUs (AMD EPYC, Intel Xeon).", "LDA single point with optical matrix elements, in VASP, 6 runs (208 atoms): 2,284 to 7,278 s each on 32 vCPUs (AMD EPYC, Intel Xeon)."]}